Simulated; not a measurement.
{"formula": "Rb2NaErF6", "space_group": "Fm-3m", "property": "effective masses", "method": {"name": "r²SCAN without spin–orbit coupling or phonons, as the bare bands' conductivity masses, averaged over each edge's carriers at 300 K", "program": "Our DFT code and BoltzTraP2 26.3.1"}, "notes": ["The distance to the next band is the least at one k-point, among the states within 0.1 eV of the edge.", "Real 4f levels, which are left out, can lie within the gap, and then take the place of a band edge.", "The remaining notes are on the crystal's structure and ground state.", "Er is calculated as trivalent, with its 4f electrons held in the core, so their moment and levels are left out. Its PAW file is pslibrary's, regenerated with an added f projector that was set by agreement with VASP.", "The gap in r²SCAN is usually too narrow, but the 4f levels that are left out, above all Pr's and Tb's, can really lie inside a wide gap, and make the real one narrower still."], "caution": "Some of these results are doubtful; see the notes after them.", "structure": {"cell": {"a": 8.78}, "sites": [["Rb", "8c", 0.25, 0.25, 0.25], ["Na", "4a", 0, 0, 0], ["Er", "4b", 0.5, 0.5, 0.5], ["F", "24e", 0.2569, 0, 0]], "relaxed_in": "r²SCAN", "starting_structure": "a calculated one from the Materials Project"}, "values": {"electron_mass_mₑ": 0.51, "electron_density_of_states_mass_mₑ": 0.5, "effective_density_of_conduction_states_at_300_K_per_cm3": 9e+18, "conduction_bottom_at": "Γ", "distance_to_the_next_conduction_band_eV": 1.94, "hole_mass_mₑ": 6.1, "hole_density_of_states_mass_mₑ": 20, "effective_density_of_valence_states_at_300_K_per_cm3": 2.2e+21, "valence_top_at": "Γ", "distance_to_the_next_valence_band_eV": 0.0}, "ground_state": {"method": "r²SCAN", "program": "our DFT code", "energy_above_hull_meV_per_atom": 0, "magnetic_order_without_4f_moments": "none"}, "notes_on_the_results": {"notes": ["Three bands meet at the valence top."], "on_the_method": {"known_error": "We have no test on bands as narrow as its holes', whose masses depend strongly on the functional, and whose real carriers often hop as small polarons."}}, "run_times": {"this_property": ["Our DFT code, r²SCAN single point with band energies, 4 runs (10 atoms, 4×4×4 k-mesh): from 6 s (bands at 1 k-point) to 16 s (bands at 111 k-points) on 4 vCPUs (AMD EPYC), summing to 40 s.", "Our DFT code, r²SCAN single point with band energies, 2 runs (10 atoms, 4×4×4 k-mesh, bands at 320 k-points): 7 to 13 s each on 16 vCPUs (AMD EPYC).", "BoltzTraP2, band interpolation and Boltzmann transport (10 atoms, 10 bands, 165 irreducible k-points): 8 s on 4 vCPUs (Intel Xeon).", "Together these used 8.5 vCPU-minutes."]}}